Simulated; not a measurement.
{"material": "GaAs₀.₅₆₂₅Sb₀.₄₃₇₅/CdS₀.₆₈₇₅Se₀.₃₁₂₅ on GaP₀.₃₇₅Sb₀.₆₂₅(110)", "family": "junctions between semiconductors of different families", "design": {"substrate": "GaP0.375Sb0.625", "face": "110", "first": "GaAs0.5625Sb0.4375", "second": "CdS0.6875Se0.3125"}, "junction": "GaAs₀.₅₆₂₅Sb₀.₄₃₇₅/CdS₀.₆₈₇₅Se₀.₃₁₂₅ on GaP₀.₃₇₅Sb₀.₆₂₅(110)", "substrate": "GaP0.375Sb0.625", "face": "110", "method": "VASP. Each layer is strained to the substrate's lattice and relaxed in r²SCAN+rVV10. Its band edges are HSE06's, plus the shift that spin–orbit coupling gives the valence edge in r²SCAN. A superlattice of the two, relaxed in r²SCAN, lines them up. An alloy's conduction edge is the centre of its lowest unfolded valley. Its valence edge comes from the centre of its cell's three top levels, split again by the standard three-band formula, with its parents' calculated splitting under this strain and the cell's own strength of spin–orbit coupling.", "check_against_measurements": {"summary": "Against 14 measured junctions between families, the barrier for holes missed by 0.38 eV on average and by up to 0.75. Ten have germanium or its tin alloy as one side, six of them from one laboratory, and all ten steps came out too large in size. Only two join a III–V to a II–VI, and both came out about 0.2 eV too small. The other two, with silicon and copper chloride, came out 0.6 eV too small, and silicon-rich layers were left out of these rules after that was seen. Ten were measured on (001), where the offset depends on the interface's make-up, and all were calculated on (110). Barriers for electrons missed by 0.34 on average, their changes were no better than predicting none, and the gaps weren't scored.", "properties": {"barrier for holes": {"bar": "missed, with values 0.38 eV off on average against a bar of 0.34, though its error in a change is 0.17 where predicting no change has 0.49", "least_change_taken_as_resolved": "0.65 eV"}}, "failed": {"barrier for electrons": "an error in a change of 0.34 eV, against a bar of 0.17 and 0.33 for predicting no change"}}, "limits": "The atoms are at rest and the interfaces abrupt. Each layer is taken as coherent and uniform, whether or not it could be grown so. This method's gaps are mostly too small, by up to about 0.3 eV in cubic III–V compounds, 0.5 in cubic II–VI ones and 0.9 in ZnO, so it can close a narrow gap that is really open. Real interfaces between families mix and dope each other, which is left out. Against the centre of the top levels in cells of 256 atoms, in r²SCAN without spin–orbit coupling, an alloy's valence edge was mostly within 0.04 eV, but up to 0.12 too low in alloys of very unlike anions, whose highest, partly localised level lay up to 0.18 above it. The small cell also mixes the valleys, so the conduction edge can lie 0.3 eV above the cell's lowest level, and is then uncertain by about 0.1.", "definition": "A barrier is the step in energy that a carrier meets in passing from the first layer into the second, as the mean of the superlattice's two interfaces. For electrons it is the second layer's conduction edge less the first's, and for holes the first layer's valence edge less the second's.", "barriers_eV": {"HSE06": {"electrons": -0.436, "holes": 1.379}, "HSE06 with spin–orbit coupling": {"electrons": -0.436, "holes": 1.493}}, "alignment_as_calculated": "of type II, with electrons in the second layer and holes in the first, whose edges lie 0.30 eV apart (within the method's error of touching), though its smaller barrier is near enough to zero for the method's error to change the type", "first_layer": {"material": "GaAs0.5625Sb0.4375", "cell": "one special quasirandom structure of 32 atoms", "unstrained_a_by_Vegards_law_A": 5.851, "mean_strain_in_plane_percent": 0.09, "strain_along_growth_axis_percent": 0.05, "mean_tensile_stress_in_plane_GPa": 0.1, "mean_bond_lengths_A": {"Ga–As": 2.475, "Ga–Sb": 2.618}, "band_gap_eV": {"HSE06": 0.897, "HSE06 with spin–orbit coupling": 0.734}, "HSE06_valleys_above_conduction_edge_eV": {"Γ": [0.0], "L": [0.37, 0.37, 0.37, 0.39], "Δ": [0.77, 0.76, 0.71], "X": [0.89, 0.88, 0.82]}, "splitting_of_top_two_valence_bands_from_its_parents_under_this_strain_eV": 0.006, "small_cells_own_highest_level_above_the_valence_edge_eV": 0.049, "structure_before_relaxing": {"cell_A": [[8.282, 0.0, 0.0], [0.0, 11.712, 0.0], [0.0, 0.0, 8.27]], "symbols": ["Ga", "As", "Ga", "As", "Ga", "Sb", "Ga", "As", "Ga", "As", "Ga", "As", "Ga", "Sb", "Ga", "Sb", "Ga", "As", "Ga", "As", "Ga", "As", "Ga", "Sb", "Ga", "As", "Ga", "Sb", "Ga", "Sb", "Ga", "Sb"], "positions_A": [[0.0, 0.0, 1.034], [0.0, 1.464, 3.101], [2.07, 2.928, 3.101], [2.07, 4.392, 1.034], [0.0, 0.0, 5.169], [0.0, 1.464, 7.237], [2.07, 2.928, 7.237], [2.07, 4.392, 5.169], [0.0, 5.856, 1.034], [0.0, 7.32, 3.101], [2.07, 8.784, 3.101], [2.07, 10.248, 1.034], [0.0, 5.856, 5.169], [0.0, 7.32, 7.237], [2.07, 8.784, 7.237], [2.07, 10.248, 5.169], [4.141, 0.0, 1.034], [4.141, 1.464, 3.101], [6.211, 2.928, 3.101], [6.211, 4.392, 1.034], [4.141, 0.0, 5.169], [4.141, 1.464, 7.237], [6.211, 2.928, 7.237], [6.211, 4.392, 5.169], [4.141, 5.856, 1.034], [4.141, 7.32, 3.101], [6.211, 8.784, 3.101], [6.211, 10.248, 1.034], [4.141, 5.856, 5.169], [4.141, 7.32, 7.237], [6.211, 8.784, 7.237], [6.211, 10.248, 5.169]]}, "structure_after_relaxing": {"cell_A": [[8.282, 0.0, 0.0], [0.0, 11.712, 0.0], [0.0, 0.0, 8.279]], "symbols": ["Ga", "As", "Ga", "As", "Ga", "Sb", "Ga", "As", "Ga", "As", "Ga", "As", "Ga", "Sb", "Ga", "Sb", "Ga", "As", "Ga", "As", "Ga", "As", "Ga", "Sb", "Ga", "As", "Ga", "Sb", "Ga", "Sb", "Ga", "Sb"], "positions_A": [[0.108, -0.005, 1.144], [0.032, 1.52, 3.062], [2.078, 2.933, 3.095], [2.086, 4.365, 1.077], [0.0, 0.106, 5.053], [0.017, 1.504, 7.272], [2.142, 3.04, 7.248], [2.088, 4.362, 5.125], [0.005, 5.732, 1.117], [0.035, 7.257, 3.065], [2.088, 8.704, 3.012], [2.094, 10.277, 1.103], [0.114, 5.829, 5.075], [0.041, 7.273, 7.267], [2.072, 8.9, 7.365], [2.086, 10.277, 5.137], [4.044, 0.08, 1.061], [4.112, 1.519, 3.077], [6.208, 2.839, 3.009], [6.194, 4.365, 1.091], [4.135, 0.185, 5.163], [4.1, 1.525, 7.282], [6.114, 2.952, 7.36], [6.199, 4.37, 5.14], [4.136, 5.755, 1.135], [4.108, 7.261, 3.067], [6.198, 8.596, 3.096], [6.2, 10.265, 1.083], [4.033, 5.849, 5.062], [4.106, 7.275, 7.268], [6.215, 8.786, 7.237], [6.192, 10.274, 5.114]]}}, "second_layer": {"material": "CdS0.6875Se0.3125", "cell": "one special quasirandom structure of 32 atoms", "unstrained_a_by_Vegards_law_A": 5.942, "mean_strain_in_plane_percent": -1.45, "strain_along_growth_axis_percent": 1.55, "mean_tensile_stress_in_plane_GPa": -1.1, "mean_bond_lengths_A": {"Cd–S": 2.535, "Cd–Se": 2.624}, "band_gap_eV": {"HSE06": 1.841, "HSE06 with spin–orbit coupling": 1.792}, "HSE06_valleys_above_conduction_edge_eV": {"Γ": [0.0], "L": [2.02, 2.02, 1.82, 1.82], "X": [2.35, 2.35, 2.22], "Δ": [2.45, 2.45, 2.34]}, "splitting_of_top_two_valence_bands_from_its_parents_under_this_strain_eV": 0.062, "small_cells_own_highest_level_above_the_valence_edge_eV": 0.009, "structure_before_relaxing": {"cell_A": [[8.282, 0.0, 0.0], [0.0, 11.712, 0.0], [0.0, 0.0, 8.477]], "symbols": ["Cd", "S", "Cd", "S", "Cd", "Se", "Cd", "S", "Cd", "S", "Cd", "S", "Cd", "S", "Cd", "Se", "Cd", "S", "Cd", "S", "Cd", "S", "Cd", "S", "Cd", "S", "Cd", "Se", "Cd", "Se", "Cd", "Se"], "positions_A": [[0.0, 0.0, 1.06], [0.0, 1.464, 3.179], [2.07, 2.928, 3.179], [2.07, 4.392, 1.06], [0.0, 0.0, 5.298], [0.0, 1.464, 7.417], [2.07, 2.928, 7.417], [2.07, 4.392, 5.298], [0.0, 5.856, 1.06], [0.0, 7.32, 3.179], [2.07, 8.784, 3.179], [2.07, 10.248, 1.06], [0.0, 5.856, 5.298], [0.0, 7.32, 7.417], [2.07, 8.784, 7.417], [2.07, 10.248, 5.298], [4.141, 0.0, 1.06], [4.141, 1.464, 3.179], [6.211, 2.928, 3.179], [6.211, 4.392, 1.06], [4.141, 0.0, 5.298], [4.141, 1.464, 7.417], [6.211, 2.928, 7.417], [6.211, 4.392, 5.298], [4.141, 5.856, 1.06], [4.141, 7.32, 3.179], [6.211, 8.784, 3.179], [6.211, 10.248, 1.06], [4.141, 5.856, 5.298], [4.141, 7.32, 7.417], [6.211, 8.784, 7.417], [6.211, 10.248, 5.298]]}, "structure_after_relaxing": {"cell_A": [[8.282, 0.0, 0.0], [0.0, 11.712, 0.0], [0.0, 0.0, 8.533]], "symbols": ["Cd", "S", "Cd", "S", "Cd", "Se", "Cd", "S", "Cd", "S", "Cd", "S", "Cd", "S", "Cd", "Se", "Cd", "S", "Cd", "S", "Cd", "S", "Cd", "S", "Cd", "S", "Cd", "Se", "Cd", "Se", "Cd", "Se"], "positions_A": [[0.058, 0.035, 1.135], [0.007, 1.512, 3.184], [2.071, 2.97, 3.201], [2.063, 4.37, 1.088], [0.004, 0.092, 5.265], [0.006, 1.496, 7.481], [2.125, 3.04, 7.465], [2.063, 4.373, 5.312], [-0.001, 5.84, 1.067], [0.016, 7.238, 3.192], [2.07, 8.733, 3.139], [2.08, 10.231, 1.091], [0.005, 5.856, 5.332], [0.019, 7.234, 7.474], [2.01, 8.805, 7.532], [2.08, 10.216, 5.314], [4.083, 0.083, 1.066], [4.133, 1.498, 3.187], [6.21, 2.954, 3.196], [6.219, 4.367, 1.088], [4.134, 0.139, 5.336], [4.132, 1.499, 7.481], [6.154, 3.025, 7.469], [6.219, 4.372, 5.312], [4.143, 5.8, 1.13], [4.125, 7.252, 3.191], [6.212, 8.672, 3.198], [6.202, 10.234, 1.089], [4.137, 5.816, 5.267], [4.125, 7.243, 7.473], [6.275, 8.745, 7.468], [6.2, 10.228, 5.311]]}}, "superlattice_before_relaxing": {"cell_A": [[8.282, 0.0, 0.0], [0.0, 11.712, 0.0], [0.0, 0.0, 33.625]], "symbols": ["Ga", "As", "Ga", "As", "Ga", "Sb", "Ga", "As", "Ga", "As", "Ga", "As", "Ga", "Sb", "Ga", "Sb", "Ga", "As", "Ga", "As", "Ga", "As", "Ga", "Sb", "Ga", "As", "Ga", "Sb", "Ga", "Sb", "Ga", "Sb", "Ga", "As", "Ga", "As", "Ga", "Sb", "Ga", "As", "Ga", "As", "Ga", "As", "Ga", "Sb", "Ga", "Sb", "Ga", "As", "Ga", "As", "Ga", "As", "Ga", "Sb", "Ga", "As", "Ga", "Sb", "Ga", "Sb", "Ga", "Sb", "Cd", "S", "Cd", "S", "Cd", "Se", "Cd", "S", "Cd", "S", "Cd", "S", "Cd", "S", "Cd", "Se", "Cd", "S", "Cd", "S", "Cd", "S", "Cd", "S", "Cd", "S", "Cd", "Se", "Cd", "Se", "Cd", "Se", "Cd", "S", "Cd", "S", "Cd", "Se", "Cd", "S", "Cd", "S", "Cd", "S", "Cd", "S", "Cd", "Se", "Cd", "S", "Cd", "S", "Cd", "S", "Cd", "S", "Cd", "S", "Cd", "Se", "Cd", "Se", "Cd", "Se"], "positions_A": [[0.108, 11.707, 1.144], [0.032, 1.52, 3.062], [2.078, 2.933, 3.095], [2.086, 4.365, 1.077], [0.0, 0.106, 5.053], [0.017, 1.504, 7.272], [2.142, 3.04, 7.248], [2.088, 4.362, 5.125], [0.005, 5.732, 1.117], [0.035, 7.257, 3.065], [2.088, 8.704, 3.012], [2.094, 10.277, 1.103], [0.114, 5.829, 5.075], [0.041, 7.273, 7.267], [2.072, 8.9, 7.365], [2.086, 10.277, 5.137], [4.044, 0.08, 1.061], [4.112, 1.519, 3.077], [6.208, 2.839, 3.009], [6.194, 4.365, 1.091], [4.135, 0.185, 5.163], [4.1, 1.525, 7.282], [6.114, 2.952, 7.36], [6.199, 4.37, 5.14], [4.136, 5.755, 1.135], [4.108, 7.261, 3.067], [6.198, 8.596, 3.096], [6.2, 10.265, 1.083], [4.033, 5.849, 5.062], [4.106, 7.275, 7.268], [6.215, 8.786, 7.237], [6.192, 10.274, 5.114], [0.108, 11.707, 9.423], [0.032, 1.52, 11.341], [2.078, 2.933, 11.374], [2.086, 4.365, 9.356], [0.0, 0.106, 13.332], [0.017, 1.504, 15.551], [2.142, 3.04, 15.527], [2.088, 4.362, 13.404], [0.005, 5.732, 9.396], [0.035, 7.257, 11.344], [2.088, 8.704, 11.291], [2.094, 10.277, 9.382], [0.114, 5.829, 13.354], [0.041, 7.273, 15.546], [2.072, 8.9, 15.644], [2.086, 10.277, 13.416], [4.044, 0.08, 9.34], [4.112, 1.519, 11.356], [6.208, 2.839, 11.288], [6.194, 4.365, 9.37], [4.135, 0.185, 13.442], [4.1, 1.525, 15.561], [6.114, 2.952, 15.639], [6.199, 4.37, 13.419], [4.136, 5.755, 9.414], [4.108, 7.261, 11.346], [6.198, 8.596, 11.375], [6.2, 10.265, 9.362], [4.033, 5.849, 13.341], [4.106, 7.275, 15.547], [6.215, 8.786, 15.516], [6.192, 10.274, 13.393], [0.058, 0.035, 17.692], [0.007, 1.512, 19.742], [2.071, 2.97, 19.759], [2.063, 4.37, 17.646], [0.004, 0.092, 21.823], [0.006, 1.496, 24.039], [2.125, 3.04, 24.023], [2.063, 4.373, 21.87], [8.281, 5.84, 17.625], [0.016, 7.238, 19.749], [2.07, 8.733, 19.697], [2.08, 10.231, 17.649], [0.005, 5.856, 21.89], [0.019, 7.234, 24.032], [2.01, 8.805, 24.089], [2.08, 10.216, 21.872], [4.083, 0.083, 17.624], [4.133, 1.498, 19.745], [6.21, 2.954, 19.754], [6.219, 4.367, 17.646], [4.134, 0.139, 21.893], [4.132, 1.499, 24.039], [6.154, 3.025, 24.027], [6.219, 4.372, 21.869], [4.143, 5.8, 17.688], [4.125, 7.252, 19.749], [6.212, 8.672, 19.755], [6.202, 10.234, 17.647], [4.137, 5.816, 21.825], [4.125, 7.243, 24.031], [6.275, 8.745, 24.026], [6.2, 10.228, 21.868], [0.058, 0.035, 26.226], [0.007, 1.512, 28.275], [2.071, 2.97, 28.292], [2.063, 4.37, 26.179], [0.004, 0.092, 30.356], [0.006, 1.496, 32.572], [2.125, 3.04, 32.557], [2.063, 4.373, 30.403], [8.281, 5.84, 26.158], [0.016, 7.238, 28.283], [2.07, 8.733, 28.231], [2.08, 10.231, 26.182], [0.005, 5.856, 30.423], [0.019, 7.234, 32.565], [2.01, 8.805, 32.623], [2.08, 10.216, 30.405], [4.083, 0.083, 26.158], [4.133, 1.498, 28.278], [6.21, 2.954, 28.287], [6.219, 4.367, 26.179], [4.134, 0.139, 30.427], [4.132, 1.499, 32.572], [6.154, 3.025, 32.561], [6.219, 4.372, 30.403], [4.143, 5.8, 26.222], [4.125, 7.252, 28.282], [6.212, 8.672, 28.289], [6.202, 10.234, 26.18], [4.137, 5.816, 30.358], [4.125, 7.243, 32.564], [6.275, 8.745, 32.56], [6.2, 10.228, 30.402]]}, "superlattice_after_relaxing": {"cell_A": [[8.282, 0.0, 0.0], [0.0, 11.712, 0.0], [0.0, 0.0, 33.625]], "symbols": ["Ga", "As", "Ga", "As", "Ga", "Sb", "Ga", "As", "Ga", "As", "Ga", "As", "Ga", "Sb", "Ga", "Sb", "Ga", "As", "Ga", "As", "Ga", "As", "Ga", "Sb", "Ga", "As", "Ga", "Sb", "Ga", "Sb", "Ga", "Sb", "Ga", "As", "Ga", "As", "Ga", "Sb", "Ga", "As", "Ga", "As", "Ga", "As", "Ga", "Sb", "Ga", "Sb", "Ga", "As", "Ga", "As", "Ga", "As", "Ga", "Sb", "Ga", "As", "Ga", "Sb", "Ga", "Sb", "Ga", "Sb", "Cd", "S", "Cd", "S", "Cd", "Se", "Cd", "S", "Cd", "S", "Cd", "S", "Cd", "S", "Cd", "Se", "Cd", "S", "Cd", "S", "Cd", "S", "Cd", "S", "Cd", "S", "Cd", "Se", "Cd", "Se", "Cd", "Se", "Cd", "S", "Cd", "S", "Cd", "Se", "Cd", "S", "Cd", "S", "Cd", "S", "Cd", "S", "Cd", "Se", "Cd", "S", "Cd", "S", "Cd", "S", "Cd", "S", "Cd", "S", "Cd", "Se", "Cd", "Se", "Cd", "Se"], "positions_A": [[0.091, 11.844, 1.137], [0.03, 1.721, 3.006], [2.076, 3.136, 3.106], [2.07, 4.565, 1.125], [-0.002, 0.301, 5.002], [0.015, 1.701, 7.225], [2.142, 3.235, 7.247], [2.092, 4.554, 5.131], [0.004, 5.918, 1.088], [0.033, 7.472, 3.016], [2.079, 8.922, 3.007], [2.071, 10.421, 1.066], [0.112, 6.013, 5.018], [0.04, 7.468, 7.217], [2.069, 9.097, 7.364], [2.086, 10.477, 5.137], [4.06, 0.141, 1.096], [4.114, 1.708, 3.024], [6.21, 3.049, 2.989], [6.213, 4.561, 1.071], [4.136, 0.384, 5.121], [4.101, 1.72, 7.245], [6.112, 3.149, 7.351], [6.192, 4.563, 5.128], [4.14, 5.889, 1.143], [4.106, 7.477, 3.013], [6.202, 8.806, 3.094], [6.221, 10.379, 1.027], [4.031, 6.051, 5.009], [4.103, 7.474, 7.225], [6.215, 8.982, 7.244], [6.191, 10.47, 5.118], [0.105, 11.907, 9.376], [0.031, 1.722, 11.292], [2.076, 3.137, 11.36], [2.083, 4.567, 9.343], [-0.001, 0.295, 13.263], [0.014, 1.621, 15.499], [2.135, 3.123, 15.432], [2.082, 4.572, 13.396], [0.003, 5.936, 9.355], [0.032, 7.456, 11.308], [2.085, 8.898, 11.296], [2.091, 10.475, 9.379], [0.11, 6.049, 13.326], [0.029, 7.429, 15.548], [2.069, 9.011, 15.624], [2.082, 10.468, 13.429], [4.045, 0.274, 9.295], [4.11, 1.718, 11.3], [6.207, 3.044, 11.289], [6.195, 4.563, 9.359], [4.136, 0.368, 13.358], [4.112, 1.681, 15.447], [6.128, 3.05, 15.567], [6.202, 4.584, 13.423], [4.136, 5.95, 9.37], [4.106, 7.454, 11.304], [6.195, 8.787, 11.4], [6.199, 10.458, 9.376], [4.033, 6.057, 13.303], [4.113, 7.438, 15.517], [6.215, 8.94, 15.546], [6.195, 10.465, 13.43], [0.065, -0.055, 17.664], [0.011, 1.322, 19.8], [2.076, 2.77, 19.724], [2.092, 4.17, 17.557], [0.011, -0.116, 21.872], [0.01, 1.29, 24.081], [2.126, 2.837, 24.017], [2.062, 4.164, 21.855], [8.276, 5.656, 17.64], [0.014, 7.018, 19.805], [2.074, 8.505, 19.68], [2.111, 10.123, 17.676], [0.01, 5.655, 21.955], [0.019, 7.035, 24.086], [2.013, 8.609, 24.092], [2.079, 9.998, 21.86], [4.073, 0.088, 17.526], [4.126, 1.298, 19.787], [6.201, 2.737, 19.782], [6.183, 4.158, 17.64], [4.129, -0.076, 21.93], [4.131, 1.289, 24.072], [6.156, 2.815, 24.04], [6.221, 4.171, 21.888], [4.141, 5.702, 17.625], [4.126, 7.026, 19.787], [6.209, 8.452, 19.731], [6.17, 10.137, 17.679], [4.135, 5.61, 21.877], [4.126, 7.042, 24.072], [6.273, 8.547, 24.006], [6.203, 10.022, 21.844], [0.058, -0.164, 26.277], [0.01, 1.306, 28.332], [2.076, 2.763, 28.3], [2.067, 4.159, 26.186], [0.007, -0.108, 30.429], [0.022, 1.377, 32.629], [2.132, 2.993, 32.682], [2.071, 4.161, 30.417], [8.284, 5.633, 26.211], [0.019, 7.031, 28.339], [2.071, 8.531, 28.232], [2.081, 10.031, 26.191], [0.013, 5.636, 30.48], [0.039, 7.055, 32.645], [2.002, 8.737, 32.707], [2.081, 10.017, 30.404], [4.086, -0.114, 26.208], [4.134, 1.284, 28.344], [6.208, 2.744, 28.295], [6.219, 4.161, 26.193], [4.131, -0.058, 30.522], [4.117, 1.353, 32.681], [6.149, 2.952, 32.654], [6.218, 4.169, 30.406], [4.143, 5.597, 26.265], [4.126, 7.045, 28.33], [6.214, 8.468, 28.257], [6.204, 10.035, 26.163], [4.137, 5.609, 30.415], [4.11, 7.096, 32.62], [6.288, 8.616, 32.569], [6.198, 10.035, 30.36]]}, "run_times": ["r²SCAN+rVV10 relaxation of a strained layer in VASP, 2 runs (32 atoms): 1,271 to 3,045 s each on 16 vCPUs (AMD EPYC).", "r²SCAN and HSE06 levels of a strained layer in VASP, 2 runs (32 atoms): 2,364 to 3,408 s each on 16 vCPUs (AMD EPYC, Intel Xeon).", "r²SCAN levels of a strained layer, without and with spin–orbit coupling, in VASP, 2 runs (32 atoms): 549 to 1,368 s each on 16 vCPUs (AMD EPYC, Intel Xeon).", "r²SCAN relaxation of the superlattice in VASP (128 atoms): 4,119 s on 60 vCPUs (AMD EPYC)."]}